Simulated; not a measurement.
{"formula": "Fe3Co", "space_group": "Fm-3m", "property": "plasma frequency and Fermi velocity", "method": {"name": "r²SCAN", "program": "The DFT code and BoltzTraP2 26.3.1", "known_error": "In our tests on 28 metals, its plasma frequencies missed the measured ones by 13% in the median and were mostly too high, most of all in the magnets Fe and FeSn, at 1.7 and 2.6 times the measured."}, "notes": ["BoltzTraP2 interpolated the bands from 145 irreducible k-points. The sums over the Fermi surface are at 300 K, without spin–orbit coupling. The plasma frequency is Drude's, unscreened. All electrons are taken to have one mean free path λ, which isn't calculated. Correlations that make electrons heavier are left out.", "These are the figures of the magnetic order that is given, and can change much with that order.", "The remaining notes are on the crystal's structure and ground state.", "r²SCAN puts the magnetic metals Cr, Fe and Co too low in energy beside many of their compounds, so one that has been made can seem unstable, most of all where that element is among its competing phases.", "r²SCAN can give a metal moments that are too large, or that the real one lacks, and can choose the wrong order."], "caution": "The crystal's structure or ground state is in some doubt; see the notes after the results.", "structure": {"cell": {"a": 5.676}, "sites": [["Fe", "4a", 0, 0, 0], ["Fe", "8c", 0.25, 0.25, 0.25], ["Co", "4b", 0.5, 0.5, 0.5]], "relaxed_in": "r²SCAN", "starting_structure": "an ordered model of a disordered alloy, made by putting other elements into a structure from the Materials Project or the Crystallography Open Database and relaxing it with the learned potential PET-OMat"}, "values": {"plasma_frequency_eV": 6.31, "rms_fermi_velocity_1e5_m_per_s": 7.42, "resistivity_times_mean_free_path_1e-16_ohm_m2": 10.4, "spin_polarisation_of_current_percent": 60}, "ground_state": {"method": "r²SCAN", "program": "dft", "energy_above_hull_meV_per_atom": 17, "magnetic_order": "ferromagnetic"}, "notes_on_the_results": {"notes": ["The mean plasma frequency is 5.64 eV for the majority spin and 2.83 eV for the minority spin, which add in squares. In these sums the two spins have 0.13 and 0.19 states per eV and atom, with root-mean-square velocities of 10.5 and 4.30 × 10⁵ m/s. With one relaxation time, the current's spin polarisation is 60%, in favour of the majority spin.", "The remaining notes are on the crystal's structure and ground state.", "Another structure of this formula, one from the Materials Project in space group P4/mmm, lies 11 meV per atom below the crystal."]}, "run_times": {"this_property": ["r²SCAN single point with band energies, 3 runs (4 atoms, 17×17×17 k-mesh, spin-polarised): from 12 s (bands at 72 k-points) to 14 s (bands at 320 k-points) on 4 vCPUs (AMD EPYC), summing to 38 s.", "BoltzTraP2, band interpolation and Boltzmann transport, 2 runs (4 atoms, 11 bands): 24 s (145 irreducible k-points) and 25 s (72 irreducible k-points) on 4 vCPUs (AMD EPYC).", "Together these used 5.8 vCPU-minutes."]}}